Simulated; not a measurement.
{"material": "monolayer WSSe (Se side down) on Ni(111)", "family": "contacts to monolayer semiconductors", "design": {"channel": "Se-down-WSSe", "contact": "Ni", "face": null}, "system": "monolayer WSSe (Se side down) on Ni(111)", "channel": "WSSe (Se side down)", "contact": "Ni", "contact_structure": "fcc", "contact_face": "(111)", "method": "One unstrained sheet on a slab of the contact, relaxed in r²SCAN+rVV10 by our DFT code, with 0.1 eV of Gaussian smearing, from a structure that the learned potential PET-MAD had chosen and relaxed. The free sheet's HSE06 band edges, with spin–orbit shifts from r²SCAN in VASP, are placed by the electrostatic potential at the sheet's innermost atoms. The values are the cells' weighted mean.", "check_against_measurements": {"summary": "Against published spectra of 18 monolayers on clean conductors (such as those of Bruix et al.), hole barriers were 0.20 eV off (root mean square, and 0.64 at worst), and the change from one channel to another 0.13 eV off, while three monolayer transistors' electron barriers (Xing et al. and Liu et al.) were 0.16 to 0.63 eV under the calculated ones. The change from one contact to another is much less sure: in those spectra it was 0.23 eV off, no better than predicting no change (0.20), and in devices, mostly of thicker flakes that were calculated as one sheet, it was 0.34 eV off against 0.42, a gain that rests on one laboratory's series, with only 5 of 14 large calculated changes measured at half their size or more. One more measured contact gave no result, as its relaxation didn't settle. A later comparison, with one spectrum each of MoSSe, WSSe, PtTe₂, phosphorene, arsenene and PbI₂ (such as that of Sakano et al.), was worse: their hole barriers were 0.38 eV off (0.73 for phosphorene), and a change of channel 0.41 eV, against 0.73 for predicting none. Beyond those, only the dichalcogenides of Mo and W, PtSe₂, InSe and GaSe were compared. The other properties, the metallic compounds and most of the other contacts weren't.", "properties": {"electron barrier": {"bar": "missed, with an error of 0.23 eV in a change of contact in spectra, against 0.20 for predicting no change, though it met the bar in devices and, over all the spectra, for a change of channel", "least_change_taken_as_resolved": "0.45 eV"}, "hole barrier": {"bar": "missed, with an error of 0.23 eV in a change of contact in spectra, against 0.20 for predicting no change, though it met the bar in devices and, over all the spectra, for a change of channel", "least_change_taken_as_resolved": "0.45 eV"}}, "failed": {"a barrier's change between two contacts, against spectra": "an error in a change of 0.23 eV, against a bar of 0.40 and 0.20 for predicting no change, though it beat that against devices"}}, "limits": "This is an ideal, clean and static contact to an undoped sheet, unlike a metal that is evaporated straight onto one. The free sheet's edges are moved rigidly, which leaves out the contact's screening of the gap and the mixing of their states. Barriers read from transistors can be far lower. Only pure Fe, Co and Ni have spin, and no charge density wave is looked for, though a contact's free top layer can relax into one. The sheet can shift one thin slab's work function by up to about 0.3 eV.", "notes": ["its edges are moved with the potential at its middle, so once carriers enter a band that lies on one side, the barriers can be off by about 0.3 eV"], "caution": "Some of these results are doubtful; see the notes after them.", "definitions": "The electron barrier is the sheet's conduction edge less the Fermi level, and the hole barrier the Fermi level less its valence edge. The spacing is between the two facing planes of atoms. The work of separation parts the two without letting either relax.", "free_sheet": {"structure": "Janus 2H", "lattice_A": [3.233, 3.233], "ionisation_energy_eV": 5.216, "electron_affinity_eV": 3.286}, "values": {"electron_barrier_eV": 0.905, "hole_barrier_eV": 1.025, "work_function_of_slab_underside_eV": 4.992, "vacuum_level_change_on_adding_sheet_eV": -0.108, "rigid_work_of_separation_J_per_m2": 1.022, "spacing_between_outer_planes_A": 2.374}, "cells": [{"contact_thickness": "5 planes", "contact_strains": [-0.0029, -0.0029], "area_A2": 36.21, "weight": 0.5, "values": {"electron_barrier_eV": 0.884, "hole_barrier_eV": 1.046, "work_function_of_slab_underside_eV": 4.986, "vacuum_level_change_on_adding_sheet_eV": -0.121, "rigid_work_of_separation_J_per_m2": 1.015, "spacing_between_outer_planes_A": 2.381}, "largest_force_eV_per_A": 0.014, "structure_from_learned_potential": {"cell_A": [[6.466, 0.0, 0.0], [-3.233, 5.6, 0.0], [0.0, 0.0, 27.458]], "symbols": ["W", "S", "Se", "W", "S", "Se", "W", "S", "Se", "W", "S", "Se", "Ni", "Ni", "Ni", "Ni", "Ni", "Ni", "Ni", "Ni", "Ni", "Ni", "Ni", "Ni", "Ni", "Ni", "Ni", "Ni", "Ni", "Ni", "Ni", "Ni", "Ni", "Ni", "Ni", "Ni", "Ni", "Ni", "Ni", "Ni", "Ni", "Ni", "Ni", "Ni", "Ni", "Ni", "Ni"], "positions_A": [[2.53, 3.842, 18.921], [2.52, 5.712, 20.458], [2.537, 5.711, 17.229], [0.914, 6.669, 18.921], [0.906, 8.523, 20.456], [0.906, 8.522, 17.155], [5.74, 3.856, 18.922], [5.767, 5.726, 20.458], [5.756, 5.742, 17.231], [4.139, 6.656, 18.945], [4.131, 8.531, 20.458], [4.122, 8.514, 17.232], [-0.027, 0.01, 14.971], [2.312, 0.771, 14.972], [0.484, 2.416, 14.97], [-1.403, 3.996, 14.932], [4.622, 1.616, 14.934], [2.785, 3.187, 14.934], [0.923, 4.798, 14.921], [2.309, 4.533, 12.962], [-1.847, 5.333, 12.962], [-0.462, 1.333, 12.962], [4.157, 2.933, 12.962], [3.695, 0.533, 12.962], [1.847, 2.133, 12.962], [0.0, 3.733, 12.962], [1.386, 3.466, 10.963], [3.695, 4.266, 10.963], [5.08, 0.267, 10.963], [3.233, 1.867, 10.963], [-0.462, 5.066, 10.963], [0.924, 1.067, 10.963], [-0.924, 2.666, 10.963], [0.462, 2.4, 8.975], [2.771, 3.2, 8.975], [0.924, 4.8, 8.975], [2.309, 0.8, 8.975], [-1.386, 4.0, 8.975], [0.0, 0.0, 8.975], [4.619, 1.6, 8.975], [-0.462, 1.333, 7.0], [1.847, 2.133, 7.0], [0.0, 3.733, 7.0], [-1.847, 5.333, 7.0], [4.157, 2.933, 7.0], [2.309, 4.533, 7.0], [3.695, 0.533, 7.0]]}, "structure_after_dft": {"cell_A": [[6.466, 0.0, 0.0], [-3.233, 5.6, 0.0], [0.0, 0.0, 27.458]], "symbols": ["W", "S", "Se", "W", "S", "Se", "W", "S", "Se", "W", "S", "Se", "Ni", "Ni", "Ni", "Ni", "Ni", "Ni", "Ni", "Ni", "Ni", "Ni", "Ni", "Ni", "Ni", "Ni", "Ni", "Ni", "Ni", "Ni", "Ni", "Ni", "Ni", "Ni", "Ni", "Ni", "Ni", "Ni", "Ni", "Ni", "Ni", "Ni", "Ni", "Ni", "Ni", "Ni", "Ni"], "positions_A": [[2.521, 3.84, 19.034], [2.517, 5.706, 20.569], [2.55, 5.704, 17.329], [0.916, 6.661, 19.034], [0.904, 8.52, 20.563], [0.903, 8.519, 17.286], [5.741, 3.861, 19.033], [5.768, 5.724, 20.569], [5.753, 5.754, 17.33], [4.137, 6.654, 19.062], [4.126, 8.531, 20.568], [4.109, 8.503, 17.332], [-0.041, 0.012, 14.986], [2.316, 0.758, 14.986], [0.493, 2.428, 14.988], [-1.407, 3.995, 14.904], [4.625, 1.623, 14.908], [2.789, 3.182, 14.908], [0.924, 4.8, 14.889], [2.309, 4.533, 12.947], [-1.847, 5.333, 12.947], [-0.462, 1.333, 12.947], [4.157, 2.933, 12.947], [3.695, 0.533, 12.947], [1.847, 2.133, 12.947], [0.0, 3.733, 12.947], [1.386, 3.466, 10.937], [3.695, 4.266, 10.937], [5.08, 0.267, 10.937], [3.233, 1.867, 10.937], [-0.462, 5.066, 10.937], [0.924, 1.067, 10.937], [-0.924, 2.666, 10.937], [0.462, 2.4, 8.927], [2.771, 3.2, 8.927], [0.924, 4.8, 8.927], [2.309, 0.8, 8.927], [-1.386, 4.0, 8.927], [0.0, 0.0, 8.927], [4.619, 1.6, 8.927], [-0.462, 1.333, 6.942], [1.847, 2.133, 6.942], [0.0, 3.733, 6.942], [-1.847, 5.333, 6.942], [4.157, 2.933, 6.942], [2.309, 4.533, 6.942], [3.695, 0.533, 6.942]]}}, {"contact_thickness": "6 planes", "contact_strains": [-0.0029, -0.0029], "area_A2": 36.21, "weight": 0.5, "values": {"electron_barrier_eV": 0.926, "hole_barrier_eV": 1.004, "work_function_of_slab_underside_eV": 4.997, "vacuum_level_change_on_adding_sheet_eV": -0.095, "rigid_work_of_separation_J_per_m2": 1.029, "spacing_between_outer_planes_A": 2.367}, "largest_force_eV_per_A": 0.011, "structure_from_learned_potential": {"cell_A": [[6.466, 0.0, 0.0], [-3.233, 5.6, 0.0], [0.0, 0.0, 29.457]], "symbols": ["W", "S", "Se", "W", "S", "Se", "W", "S", "Se", "W", "S", "Se", "Ni", "Ni", "Ni", "Ni", "Ni", "Ni", "Ni", "Ni", "Ni", "Ni", "Ni", "Ni", "Ni", "Ni", "Ni", "Ni", "Ni", "Ni", "Ni", "Ni", "Ni", "Ni", "Ni", "Ni", "Ni", "Ni", "Ni", "Ni", "Ni", "Ni", "Ni", "Ni", "Ni", "Ni", "Ni", "Ni", "Ni", "Ni", "Ni", "Ni", "Ni", "Ni"], "positions_A": [[3.895, 5.454, 20.92], [3.922, 7.324, 22.456], [3.912, 7.34, 19.23], [2.294, 8.254, 20.944], [2.286, 10.129, 22.457], [2.277, 10.112, 19.23], [7.151, 5.44, 20.92], [7.141, 7.309, 22.456], [7.158, 7.309, 19.228], [5.535, 8.267, 20.92], [5.527, 10.121, 22.454], [5.527, 10.12, 19.153], [-0.017, -0.004, 16.93], [2.309, 0.799, 16.919], [0.465, 2.371, 16.97], [-1.364, 4.016, 16.968], [4.592, 1.61, 16.969], [2.775, 3.216, 16.932], [0.938, 4.788, 16.931], [2.309, 4.533, 14.961], [-1.847, 5.333, 14.961], [-0.462, 1.333, 14.961], [4.157, 2.933, 14.961], [3.695, 0.533, 14.961], [1.847, 2.133, 14.961], [0.0, 3.733, 14.961], [1.386, 3.466, 12.963], [3.695, 4.266, 12.963], [5.08, 0.267, 12.963], [3.233, 1.867, 12.963], [-0.462, 5.066, 12.963], [0.924, 1.067, 12.963], [-0.924, 2.666, 12.963], [0.462, 2.4, 10.963], [2.771, 3.2, 10.963], [0.924, 4.8, 10.963], [2.309, 0.8, 10.963], [-1.386, 4.0, 10.963], [0.0, 0.0, 10.963], [4.619, 1.6, 10.963], [-0.462, 1.333, 8.974], [1.847, 2.133, 8.974], [0.0, 3.733, 8.974], [-1.847, 5.333, 8.974], [4.157, 2.933, 8.974], [2.309, 4.533, 8.974], [3.695, 0.533, 8.974], [5.08, 0.267, 7.0], [0.924, 1.067, 7.0], [-0.924, 2.666, 7.0], [3.695, 4.266, 7.0], [3.233, 1.867, 7.0], [1.386, 3.466, 7.0], [-0.462, 5.066, 7.0]]}, "structure_after_dft": {"cell_A": [[6.466, 0.0, 0.0], [-3.233, 5.6, 0.0], [0.0, 0.0, 29.457]], "symbols": ["W", "S", "Se", "W", "S", "Se", "W", "S", "Se", "W", "S", "Se", "Ni", "Ni", "Ni", "Ni", "Ni", "Ni", "Ni", "Ni", "Ni", "Ni", "Ni", "Ni", "Ni", "Ni", "Ni", "Ni", "Ni", "Ni", "Ni", "Ni", "Ni", "Ni", "Ni", "Ni", "Ni", "Ni", "Ni", "Ni", "Ni", "Ni", "Ni", "Ni", "Ni", "Ni", "Ni", "Ni", "Ni", "Ni", "Ni", "Ni", "Ni", "Ni"], "positions_A": [[3.895, 5.457, 21.02], [3.923, 7.322, 22.555], [3.909, 7.351, 19.318], [2.292, 8.252, 21.049], [2.282, 10.129, 22.555], [2.265, 10.102, 19.32], [7.144, 5.438, 21.021], [7.138, 7.304, 22.555], [7.169, 7.303, 19.318], [5.536, 8.26, 21.021], [5.525, 10.118, 22.551], [5.525, 10.117, 19.267], [-0.019, -0.003, 16.905], [2.31, 0.8, 16.894], [0.468, 2.361, 16.986], [-1.356, 4.025, 16.988], [4.581, 1.612, 16.986], [2.778, 3.22, 16.908], [0.939, 4.783, 16.908], [2.309, 4.533, 14.949], [-1.847, 5.333, 14.949], [-0.462, 1.333, 14.949], [4.157, 2.933, 14.949], [3.695, 0.533, 14.949], [1.847, 2.133, 14.949], [0.0, 3.733, 14.949], [1.386, 3.466, 12.947], [3.695, 4.266, 12.947], [5.08, 0.267, 12.947], [3.233, 1.867, 12.947], [-0.462, 5.066, 12.947], [0.924, 1.067, 12.947], [-0.924, 2.666, 12.947], [0.462, 2.4, 10.939], [2.771, 3.2, 10.939], [0.924, 4.8, 10.939], [2.309, 0.8, 10.939], [-1.386, 4.0, 10.939], [0.0, 0.0, 10.939], [4.619, 1.6, 10.939], [-0.462, 1.333, 8.937], [1.847, 2.133, 8.937], [0.0, 3.733, 8.937], [-1.847, 5.333, 8.937], [4.157, 2.933, 8.937], [2.309, 4.533, 8.937], [3.695, 0.533, 8.937], [5.08, 0.267, 6.953], [0.924, 1.067, 6.953], [-0.924, 2.666, 6.953], [3.695, 4.266, 6.953], [3.233, 1.867, 6.953], [1.386, 3.466, 6.953], [-0.462, 5.066, 6.953]]}}], "notes_on_the_results": {"notes": ["the sheet is polar, so its ionisation energy and affinity are those of the side that faces the contact; on the free sheet's far side the vacuum level differs from that side's by +0.71 eV, in r²SCAN", "the sheet is chemically bound, by over 1 J/m², so mixed states may lie in its gap, and the barriers only say where the free sheet's edges would lie"]}, "run_times": ["starting structure from the learned potential PET-MAD, 2 runs (47 to 54 atoms): 48 to 64 s each on 16 vCPUs (AMD EPYC).", "r²SCAN+rVV10 relaxation in our DFT code (47 atoms): 1,861 s on 16 vCPUs (AMD EPYC).", "r²SCAN+rVV10 single point in our DFT code, 2 runs (47 to 54 atoms): 812 to 1,271 s each on 60 vCPUs (AMD EPYC).", "r²SCAN+rVV10 single points on the whole and its two parts in our DFT code (47 atoms): 1,339 s on 16 vCPUs (AMD EPYC).", "r²SCAN+rVV10 relaxation in our DFT code (54 atoms): 683 s on 60 vCPUs (AMD EPYC).", "r²SCAN+rVV10 single points on the whole and its two parts in our DFT code (54 atoms): 630 s on 60 vCPUs (AMD EPYC)."]}